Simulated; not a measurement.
{"formula": "ScPd8Ga2", "space_group": "C2/m", "property": "plasma frequency and Fermi velocity", "method": {"name": "r²SCAN", "program": "The DFT code and BoltzTraP2 26.3.1", "known_error": "In our tests on 28 metals, its plasma frequencies missed the measured ones by 13% in the median and were mostly too high, most of all in the magnets Fe and FeSn, at 1.7 and 2.6 times the measured."}, "notes": ["BoltzTraP2 interpolated the bands from 2646 irreducible k-points. The sums over the Fermi surface are at 300 K, without spin–orbit coupling. The plasma frequency is Drude's, unscreened. All electrons are taken to have one mean free path λ, which isn't calculated. Correlations that make electrons heavier are left out."], "values": {"plasma_frequency_eV": 4.06, "rms_fermi_velocity_1e5_m_per_s": 4.99, "resistivity_times_mean_free_path_1e-16_ohm_m2": 16.3, "lowest_plasma_frequency_eV": 3.57, "highest_plasma_frequency_eV": 4.4, "resistivity_times_mean_free_path_along_best_axis_1e-16_ohm_m2": 14.8, "resistivity_times_mean_free_path_along_worst_axis_1e-16_ohm_m2": 20.4}, "structure": {"cell": {"a": 13.644, "b": 4.121, "c": 6.394, "beta": 112}, "sites": [["Sc", "2a", 0, 0, 0], ["Pd", "4i", 0.1057, 0, 0.4696], ["Pd", "4i", 0.1788, 0, 0.9325], ["Pd", "4i", 0.3454, 0, 0.7776], ["Pd", "4i", 0.4601, 0, 0.2711], ["Ga", "4i", 0.2854, 0, 0.3414]], "relaxed_in": "r²SCAN", "starting_structure": "a calculated one from the Alexandria database"}, "ground_state": {"method": "r²SCAN", "program": "dft", "energy_above_hull_meV_per_atom": 63, "magnetic_order": "none"}, "notes_on_the_results": {"notes": ["The plasma frequency is 4.40 eV at 8° from the normal to the bc plane, 4.16 along b and 3.57 at 8° from c, with a root mean square of 4.06. On their own k-mesh, these sums have 0.38 states per eV and atom at the Fermi level.", "The resistivity times λ is 14.8 × 10⁻¹⁶ Ω m² along b, 14.9 along a and 20.4 normal to the ab plane, with a harmonic mean of 16.3."]}, "run_times": {"this_property": ["r²SCAN single point with band energies, 9 runs (11 atoms, 270 k-points): from 11 s (bands at 121 k-points) to 47 s (bands at 882 k-points) on 16 vCPUs, summing to 3.9 min.", "BoltzTraP2, band interpolation and Boltzmann transport, 4 runs (11 atoms, 5 bands): from 4 s (121 irreducible k-points) to 41 s (2,646 irreducible k-points) on 4 vCPUs (AMD EPYC), summing to 61 s.", "Together these used 66 vCPU-minutes."]}}